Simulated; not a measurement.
{"formula": "Ca6Pd2Ga", "space_group": "Immm", "property": "magnetic ground state among collinear orders", "method": {"name": "r²SCAN", "program": "dft", "known_error": "On metals with no moment on V to Ni or in an f shell in our tests, it told rightly whether a magnet has a net moment or is an antiferromagnet in 4 of 7, gave moments to 7 of 18 that have no magnetic order, and made weak magnets' moments several times too large. Its competing phases and elements may have used any of our builds. Put on one zero, their energies agreed within 0.13 meV per atom in nine of ten, but about one magnetic run in fifty ended in another state."}, "notes": ["The moments are spins alone, and a site's is that within a sphere whose radius is about 0.4 of its atom's shortest bond.", "A label such as Ca1 counts that element's sites, in the structure's order."], "caution": "Some of these results are doubtful; see the notes after them.", "structure": {"cell": {"a": 9.607, "b": 9.806, "c": 10.91}, "sites": [["Ca", "8l", 0, 0.3125, 0.2454], ["Ca", "8m", 0.1828, 0, 0.1588], ["Ca", "8n", 0.2878, 0.3243, 0], ["Pd", "4g", 0, 0.1989, 0], ["Pd", "4i", 0, 0, 0.3705], ["Ga", "2b", 0, 0.5, 0.5], ["Ga", "2d", 0.5, 0, 0.5]], "relaxed_in": "r²SCAN", "starting_structure": "a calculated one from the Alexandria database"}, "values": {"magnetic_order": "ferromagnetic", "kind_of_order_is_decided_in_this_method": true, "net_moment_μB_per_formula_unit": 0.7, "magnetisation_T": 0.032, "site_moments_μB": {"Ca1": 0.03, "Ga1": 0.09, "Ga2": 0.12}, "spin_polarisation_at_fermi_level_percent": -33, "list_of_orders": [{"order": "parallel spins", "energy_meV_per_magnetic_atom": 0}, {"order": "no moments", "energy_meV_per_magnetic_atom": 15.3}]}, "ground_state": {"method": "r²SCAN", "program": "dft", "energy_above_hull_meV_per_atom": 44}, "notes_on_the_results": {"notes": ["By their coarse meshes of k-points, the list's energies can be several meV off.", "The polarisation is averaged over about 0.1 eV, and is negative since it favours the minority spin.", "DFT often gives a metal weak moments that the real one lacks, so this one's may not be real.", "This is the lowest state found from six collinear starts. The list's distances and energies, per Ga, are from rougher runs with fewer k-points, on the structure relaxed from parallel spins. With the full k-points, and relaxed only where that promised a gain, the best other state lies 17.9 meV per Ga higher. Most of the moment lies outside the spheres of the atoms that count as magnetic, so these energies aren't couplings between those atoms' spins."]}}